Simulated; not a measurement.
{"formula": "Hg3SnSe2F6", "space_group": "C2/m", "property": "relaxed structure and formation energy", "method": {"name": "r²SCAN", "program": "dft", "known_error": "On oxides and halides in our tests, it missed measured formation enthalpies by 0.07 eV per atom and volumes by 1% on average. Its competing phases and elements may have used any of our builds. Put on one zero, their energies agreed within 0.13 meV per atom in nine of ten, but about one magnetic run in fifty ended in another state."}, "notes": ["A learned potential took the relaxation's first steps, and DFT finished it. No distortion of lower symmetry was looked for, except any that an order of spins or orbitals brings, so the crystal may be unstable against one.", "The values with spin–orbit coupling rest on a further run, with no atom moved. All the others leave it out.", "The hull is built from a list of measured and predicted phases of these elements, in the same method. Most of those were relaxed by a learned potential and then loosely by DFT, which in a few left the potential's cell as it was.", "A label such as Hg1 counts that element's sites, in the structure's order.", "Our list of phases has no other structure of this formula, so none was compared.", "The gap of a halide in r²SCAN is typically 25 to 35% too narrow, by our tests."], "structure": {"cell": {"a": 13.493, "b": 7.094, "c": 4.939, "beta": 103.73}, "sites": [["Hg", "2a", 0, 0, 0], ["Hg", "4f", 0.25, 0.25, 0.5], ["Sn", "2d", 0, 0.5, 0.5], ["Se", "4i", 0.1914, 0, 0.1389], ["F", "4i", 0.3982, 0, 0.7294], ["F", "8j", 0.0797, 0.2956, 0.7244]], "relaxed_in": "r²SCAN", "before_relaxation": {"source": "a calculated one from the Alexandria database", "space_group": "C2/m", "cell": {"a": 13.885, "b": 7.157, "c": 5.25, "beta": 106.91}, "sites": [["Hg", "2a", 0, 0, 0], ["Hg", "4f", 0.25, 0.25, 0.5], ["Sn", "2d", 0, 0.5, 0.5], ["Se", "4i", 0.191, 0, 0.1463], ["F", "4i", 0.4025, 0, 0.7187], ["F", "8j", 0.0831, 0.2953, 0.722]]}}, "values": {"formation_energy_eV_per_atom": -1.732, "energy_above_hull_meV_per_atom": 0, "cohesive_energy_eV_per_atom": 2.98, "band_gap_eV": 2.86, "gap_is_direct": false, "least_direct_gap_eV": 3.18, "density_g_per_cm3": 7.18, "volume_Å3_per_atom": 19.14, "magnetic_order": "none", "formation_energy_with_spin_orbit_eV_per_atom": -1.728, "band_gap_with_spin_orbit_eV": 2.88, "least_direct_gap_with_spin_orbit_eV": 3.19, "dimensions_of_bonding": 3, "is_polar": false, "nearest_neighbours_Å": {"Sn–F": 1.98, "Hg–Se": 2.51}, "neighbours": {"Hg1": "2 Se at 2.51 Å (180° apart)", "Hg2": "2 Se at 2.51 Å and 2 F at 2.71 Å [HgSe₂F₂, flat, with angles of 85, 95 and 180°; 2 more F at 2.80 Å]", "Sn": "6 F at 1.98 Å [SnF₆ octahedron, angles 86 to 94°]", "Se": "3 Hg at 2.51 Å", "F1": "1 Sn at 1.98 Å and 2 Hg at 2.71 Å", "F2": "1 Sn at 1.98 Å"}, "shortest_distances_of_other_pairs_Å": {"Hg–Hg": 3.55, "Hg–Sn": 3.81}, "lowest_mixture_of_other_formulas": [{"formula": "Hg2SnF6", "space_group": "P-1", "share_of_atoms": 0.75, "formation_energy_eV_per_atom": -2.129, "structure_is_by_analogy": true}, {"formula": "HgSe", "space_group": "P3_221", "share_of_atoms": 0.167, "formation_energy_eV_per_atom": -0.261, "structure_is_from": "the Materials Project"}, {"formula": "Se", "share_of_atoms": 0.083}], "energy_above_that_mixture_meV_per_atom": -91}, "notes_on_the_results": {"notes": ["Through its 2 Se, Hg1 shares corners with 4 Hg (Hg–Se–Hg 109°). Through its 2 Se and 2 F, Hg2 shares edges with 2 Hg, and corners with 2 Hg (Hg–Se–Hg 109°) and 2 Sn. Through its 6 F, Sn shares corners with 4 Hg.", "The formation energy is relative to solid Hg, grey Sn, trigonal Se and F₂ molecules.", "The HgSe in the mixture lies 5 meV per atom below its usual form, which is in space group F-43m (COD 9000047).", "No moments survive from a start with parallel spins.", "The band gap is indirect, from the zone-boundary point k = (1, 0, 0) to Γ. The least direct gap lies at a point near k = (0.09, 0, −0.05). Here k is in the reciprocal axes of the conventional cell."]}, "run_times": {"relaxation_and_ground_state": ["The learned potential PET-MAD, first guess at the structure, which DFT may not use (12 atoms): 15 s on 4 vCPUs (Intel Xeon).", "r²SCAN single point, 2 runs (12 atoms): 12 s (32 k-points) and 18 s (48 k-points, spin-polarised) on 4 vCPUs (Intel Xeon).", "r²SCAN relaxation, 2 runs (12 atoms): 14 s (192 k-points, 2 steps) and 20 s (48 k-points, 8 steps) on 16 vCPUs (Intel Xeon).", "r²SCAN single point with band energies (12 atoms, 48 k-points, bands at 86 k-points): 11 s on 16 vCPUs (Intel Xeon).", "r²SCAN single point with band energies, 2 runs (12 atoms, 48 k-points, bands at 10 k-points): 15 to 19 s each on 4 vCPUs (Intel Xeon).", "r²SCAN+SOC single point with band energies (12 atoms, 32 k-points, bands at 12 k-points): 15 s on 16 vCPUs (Intel Xeon).", "Together these used 21 vCPU-minutes."]}}